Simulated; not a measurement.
{"formula": "Ba2CaPd2", "space_group": "Immm", "property": "plasma frequency and Fermi velocity", "method": {"name": "r²SCAN", "program": "The DFT code and BoltzTraP2 26.3.1", "known_error": "In our tests on 28 metals, its plasma frequencies missed the measured ones by 13% in the median and were mostly too high, most of all in the magnets Fe and FeSn, at 1.7 and 2.6 times the measured."}, "notes": ["BoltzTraP2 interpolated the bands from 537 irreducible k-points. The sums over the Fermi surface are at 300 K, without spin–orbit coupling. The plasma frequency is Drude's, unscreened. All electrons are taken to have one mean free path λ, which isn't calculated. Correlations that make electrons heavier are left out."], "values": {"plasma_frequency_eV": 2.89, "rms_fermi_velocity_1e5_m_per_s": 4.33, "resistivity_times_mean_free_path_1e-16_ohm_m2": 27.0, "lowest_plasma_frequency_eV": 2.47, "highest_plasma_frequency_eV": 3.34, "resistivity_times_mean_free_path_along_best_axis_1e-16_ohm_m2": 19.8, "resistivity_times_mean_free_path_along_worst_axis_1e-16_ohm_m2": 37.7}, "structure": {"cell": {"a": 4.304, "b": 7.126, "c": 10.657}, "sites": [["Ba", "4i", 0, 0, 0.3127], ["Ca", "2b", 0, 0.5, 0.5], ["Pd", "4g", 0, 0.2972, 0]], "relaxed_in": "r²SCAN", "starting_structure": "a calculated one from the Alexandria database"}, "ground_state": {"method": "r²SCAN", "program": "dft", "energy_above_hull_meV_per_atom": 73, "magnetic_order": "none"}, "notes_on_the_results": {"notes": ["The plasma frequency is 3.34 eV along b, 2.79 along a and 2.47 along c, with a root mean square of 2.89. On their own k-mesh, these sums have 0.56 states per eV and atom at the Fermi level.", "The resistivity times λ is 19.8 × 10⁻¹⁶ Ω m² along b, 29.3 along a and 37.7 along c, with a harmonic mean of 27.0."]}, "run_times": {"this_property": ["r²SCAN single point with band energies, 2 runs (5 atoms, 288 k-points): 17 s (bands at 98 k-points) and 19 s (bands at 200 k-points) on 4 vCPUs (AMD EPYC).", "r²SCAN single point with band energies, 3 runs (5 atoms, 288 k-points): from 11 s (bands at 537 k-points) to 15 s (bands at 320 k-points) on 16 vCPUs (AMD EPYC), summing to 40 s.", "BoltzTraP2, band interpolation and Boltzmann transport, 3 runs (5 atoms, 4 bands): from 3 s (98 irreducible k-points) to 3 s (537 irreducible k-points) on 4 vCPUs (Intel Xeon), summing to 9 s.", "Together these used 14 vCPU-minutes."]}}